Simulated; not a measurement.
{"formula": "La3PTe2", "space_group": "C2/m", "property": "orbital make-up of the electronic states", "method": {"name": "r²SCAN+rVV10, with Löwdin's projections of the states", "program": "our DFT code", "known_error": "In our tests on 61 crystals, our DFT code and VASP agreed within 0.05 eV on a centre and 1 point on a share nine times in ten, but another choice of orbitals often changes a share by 10 to 60% of itself, and typically moves a centre by 0.1 eV, or by 0.3 for an early metal's d and 0.7 for a metal's p."}, "notes": ["Our DFT code projects the states on free atoms' orbitals, made orthogonal by Löwdin's method, and our own script averages over energy, so counts and shares are approximate.", "A shell's centre is the mean energy of the middle 80% of its filled states, over all its element's atoms, and its marks are the means around their 10% and 90% points. Its count includes its share of the bonds, so a formally empty shell has one too.", "Energies are from the Fermi level, and states are counted down to −12 eV, or −17 for La 5d, P 3p, Te 5s and Te 5p. A shell may have gaps between its marks, so its centre is a mean and needn't be a level. Weight in a distant band can pull a mark far out, and the centre too.", "Densities of states are of both spins, and are converged to about 5%, except beside narrow peaks and in dips. Those at the Fermi level are averaged over about 0.1 eV, so beside a steep edge they take in its tail.", "The rest of the states lies in shells that aren't named, such as most elements' outer s, or in no orbital, as between the atoms. Most metals' empty p shells aren't projected on, so their neighbours' counts and shares take in part of that weight.", "The d shell of La is wide enough to take in part of the neighbours' states, so its weight in the filled states and at the Fermi level can be too high.", "The f shell of La is empty in the free atom, so its count is mixed in from other states, and its weight in the filled states and at the Fermi level depends much on the projection.", "These states are calculated without spin–orbit coupling, which would split Te 5p."], "values": {"filled_shells": {"La 5d": {"electrons_per_atom": 2.1, "centre_eV": null, "lower_mark_eV": null, "upper_mark_eV": -0.3}, "La 4f": {"electrons_per_atom": 0.2, "centre_eV": -2.28, "lower_mark_eV": -4.9, "upper_mark_eV": -0.2}, "P 3p": {"electrons_per_atom": 3.8, "centre_eV": -2.75, "lower_mark_eV": -3.6, "upper_mark_eV": -2.4}, "Te 5s": {"electrons_per_atom": 1.6, "centre_eV": -11.96, "lower_mark_eV": -12.3, "upper_mark_eV": -11.7}, "Te 5p": {"electrons_per_atom": 4.4, "centre_eV": -3.7, "lower_mark_eV": -4.6, "upper_mark_eV": -2.7}}, "states_at_the_fermi_level_per_eV_per_atom": 0.47, "mean_states_per_eV_per_atom_in_ranges_from_the_fermi_level": {"−1.5 to 0 eV": 0.22, "−0.3 to 0 eV": 0.47, "0 to 0.3 eV": 0.49, "0 to 1.5 eV": 1.04}, "shares_at_the_fermi_level_percent": {"La 5d": 77, "La 4f": 12, "Te 5p": 5, "P 3p": 2, "the rest": 5}, "states_at_the_fermi_level_per_eV_per_atom_of_its_element": {"La 5d": 0.73, "La 4f": 0.11, "P 3p": 0.047, "Te 5s": 0.003, "Te 5p": 0.066}}, "structure": {"cell": {"a": 7.69, "b": 13.31, "c": 7.839, "beta": 109.09}, "sites": [["La", "4i", 0.2801, 0, 0.7794], ["La", "8j", 0.2479, 0.3233, 0.7751], ["P", "4g", 0, 0.3323, 0], ["Te", "2a", 0, 0, 0], ["Te", "2d", 0, 0.5, 0.5], ["Te", "4h", 0, 0.1597, 0.5]], "relaxed_in": "r²SCAN+rVV10", "starting_structure": "a calculated one from the Alexandria database"}, "ground_state": {"method": "r²SCAN+rVV10", "program": "our DFT code", "energy_above_hull_meV_per_atom": 0, "magnetic_order": "none"}, "notes_on_the_results": {"notes": ["Part of La 5d lies far down, among the s bands, which pull its lower mark down to −8.3 eV, and can pull its centre too, which comes out at −2.98 eV, so neither is given as a value.", "Within 1.5 eV of the Fermi level the density of states, per eV and atom and averaged over about 0.1 eV, is highest (4.14) at the upper end of that range. Unaveraged, it is under 0.002, as in a gap or a very light band, from about −2.02 to −1.27 eV."]}, "run_times": {"this_property": ["Our DFT code, r²SCAN+rVV10 single point with density of states (12 atoms, 180 k-points, 1,089-point k-mesh for the density of states): 91 s on 16 vCPUs (AMD EPYC)."]}}